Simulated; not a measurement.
{"property": "XPS core-level shifts at a defect", "host": "β-Si₃N₄", "formula": "Si3N4", "space_group": "P6_3/m", "defect": "P on a site of Si", "symbol": "P_Si(+1)", "charge": 1, "series": ["Core-level shifts of the host's atoms around a guest on a site of Si in β-Si₃N₄"], "method": "Every value is calculated by DFT, and not measured, in the plane-wave PAW program VASP 6.6.1. The cell has 168 sites, on a lattice from r²SCAN in our DFT code, with one mean-value k-point, a cutoff of 410 eV and the PAW files N, P_GW and Si_GW. The start is the lowest state of this charge in an earlier search of many sites, shapes and spins, in r²SCAN and HSE06. Its relaxation is in the meta-GGA r²SCAN, as a closed shell. That state's bonds, charges and core levels are used to choose at most three atoms, within 5.5 Å of the defect. On that structure, r²SCAN, the screened hybrid HSE06 and the GGA PBEsol give each one's binding energy as the difference of two total energies (ΔSCF), without and with a whole core hole. Its electron leaves the cell, the valence electrons relax, and the atoms and the other core electrons are held. The hole has no spin, and there is no spin–orbit coupling. Such an energy holds a constant of the PAW file, so only its shift is given, from a reference in the same supercell. Our own code aligns each cell with the perfect one by its far atoms' core levels, and takes out the potential of a charged defect's images, as Kumagai and Oba's point charges (Phys. Rev. B 89, 195205) in the crystal's calculated static permittivity. Bader charges are from critic2, with the smooth valence density summed in the whole density's basins, so they can differ from all-electron ones. The warm-ups start from neutral atoms' density, which in a charged cell draws a harmless warning from VASP's mixer (BRMIX).", "definitions": "A positive shift is to a higher binding energy. It's that between two peaks of one sample, with one Fermi level, in the limit of few defects. A defect that moves the Fermi level also moves all the peaks together, which isn't counted. A charged defect's own potential is counted, with no screening by free carriers or by a nearby defect of the other sign. The initial-state part is from the Kohn–Sham core level in the ground state, and the screening part is the rest, which is negative where the electrons screen the hole better than at the reference. The final state is the one that an SCF with a closed shell reached, and there are no satellites, widths or intensities. Few atoms lie beside a dilute defect, so a shift doesn't show that its peak could be seen. A small v is a vacancy.", "lab_check": "This method missed its lab check, whose mark was a mean miss of 25%. On 36 shifts of a host's atom with one or two known bonds changed, r²SCAN's mean miss was 0.63 eV, or 56% of the measured shifts' mean size (59% in HSE06 and 52% in PBEsol). Of the 34 that were measured at 0.3 eV or more, it gave 33 the right sign and 1 almost no shift, but it gave the smaller shift of Si–H in silicon the wrong sign. All are lines of O, C, Si, Ge or As, so no metal's line was checked, and none was measured at a lone defect in a bulk crystal. They are of the same bond at a surface, at an interface or in a film, where its strain, screening and charge differ. Our shift was too large in 13 of the 14 where our defect was charged (mostly O–H), and too small in 15 of the 22 where it was neutral. On 6 shifts between two forms of a guest, mostly in heavily doped or implanted samples, r²SCAN's mean miss was 2.55 eV (89%), with every sign right. Most of that miss is from two shifts in SiO₂ between forms of opposite charge, which it made about 2.5 times too large.", "known_error": "In our tests in r²SCAN, a cell about twice as large moved 35 shifts at 16 charged defects by a mean 0.02 eV (1.5% of their mean size) and at most 0.08, and 12 shifts at 6 neutral ones by a mean 0.04 eV (6%) and at most 0.15, at a deep defect in silicon. A cutoff of 600 eV with harder PAW files for the light elements moved 20 shifts by a mean 0.01 eV (0.7%). Like atoms' core levels in the perfect cells differ by up to 0.04 eV, and mostly by under 0.01, so a shift of under 0.1 eV means little. Searching 61 defects again, with three times the random moves, found a lower state at 7 of their 183 stable charges (4%).", "notes": ["P's own line isn't given, as this defect is the reference for P's other forms in this crystal.", "In our tests on a few gas molecules, the frozen core of this PAW file for Si made Si 2p shifts about 10% larger than all-electron ΔSCF's in PySCF with bonds to F or Cl, and about 20% with bonds to O."], "lines": [{"line": "N 1s", "atom": "N2", "which": "the N whose bonds the defect changes most, or one of several such, which is on or near a site of its own, 1.7 Å from the nearest part of the defect", "neighbours_in_r²SCAN": "1 P at 1.65 Å and 2 Si at 1.78 Å", "Bader_charge_in_r²SCAN_e": -2.23, "against": "the line of N on the same kind of site in the perfect crystal", "shift_eV": {"r²SCAN": 1.43, "HSE06": 1.44, "PBEsol": 1.37}, "shift_from_the_mean_line_of_all_its_sites_eV": {"r²SCAN": 1.13, "HSE06": 1.14, "PBEsol": 1.08}, "agreement_between_methods": "The three methods agree on the sign. They span 0.07 eV, or 5% of their mean size.", "parts_in_r²SCAN_eV": {"initial_state": 1.52, "screening": -0.09}, "alignment_and_images_included_in_r²SCAN_eV": 0.42, "reference_sites_in_r²SCAN": [{"share": 0.75, "neighbours": "3 Si at 1.73 to 1.74 Å", "Bader_charge_e": -2.31, "shift_from_the_mean_eV": 0.1}, {"is_this_atom's": true, "share": 0.25, "neighbours": "3 Si at 1.73 Å", "Bader_charge_e": -2.31, "shift_from_the_mean_eV": -0.3}]}, {"line": "Si 2p", "atom": "Si7", "which": "of the Si at and around the defect, the one with the largest initial-state shift, which is on or near a site of its own, 2.9 Å from the nearest part of the defect", "neighbours_in_r²SCAN": "4 N at 1.72 to 1.79 Å", "Bader_charge_in_r²SCAN_e": 3.08, "against": "the line of Si in the perfect crystal", "shift_eV": {"r²SCAN": 0.71, "HSE06": 0.72, "PBEsol": 0.69}, "agreement_between_methods": "The three methods agree on the sign. They span 0.03 eV, or 4% of their mean size.", "parts_in_r²SCAN_eV": {"initial_state": 0.72, "screening": -0.01}, "alignment_and_images_included_in_r²SCAN_eV": 0.41, "reference_sites_in_r²SCAN": [{"neighbours": "4 N at 1.73 to 1.74 Å", "Bader_charge_e": 3.08}]}], "structure_in_r²SCAN": {"shape": "One P lies on a 4-fold site of Si, with 4 N at 1.65 to 1.66 Å.", "largest_force_eV_per_Å": 0.03, "triplet_above_the_closed_shell_at_this_structure_and_k_point_eV": 5.03, "nearest_and_most_shifted_atoms": {"columns": "atom, x, y and z (Å from the defect's middle), Bader charge (e), and initial-state shift (eV; N 1s and Si 2p) from its own site in the perfect crystal, or for one of the defect's own atoms from its reference", "rows": ["P1 0.000 0.000 0.000 +3.45 –", "N2 -1.519 -0.655 0.000 -2.23 +1.52", "N3 0.812 -0.439 -1.380 -2.23 +1.50", "N4 0.812 -0.438 1.380 -2.23 +1.50", "N5 -0.174 1.652 0.000 -2.24 +1.48", "Si6 -0.016 -0.010 -2.907 +3.08 +0.72", "Si7 -0.016 -0.009 2.907 +3.08 +0.72", "Si8 -2.968 0.377 -0.001 +3.08 +0.69", "Si9 -1.779 -2.420 0.000 +3.08 +0.70", "Si10 -0.202 2.661 1.470 +3.08 +0.70", "Si11 -0.203 2.660 -1.471 +3.08 +0.70", "Si12 2.441 -1.170 1.436 +3.08 +0.70", "Si13 2.441 -1.169 -1.437 +3.08 +0.70", "N14 -0.202 -3.109 0.000 -2.31 +0.47", "N15 3.241 -0.652 0.000 -2.31 +0.52", "N16 -1.592 -0.690 -2.887 -2.31 +0.49"]}, "primitive_cell_Å": ["0.0000 0.0000 -2.9061", "3.8027 -6.5865 0.0000", "-7.6055 0.0000 0.0000"], "supercell_matrix": [[0, 2, 1], [0, 1, -1], [-4, -1, 0]], "nearest_image_Å": 13.2}, "run_times": ["r²SCAN relaxation in VASP, with core levels and a triplet's single point (168 atoms): 785 s on 16 vCPUs (AMD EPYC).", "r²SCAN relaxation of the perfect cell in VASP, with core levels and Bader charges (168 atoms): 447 s on 16 vCPUs (AMD EPYC).", "r²SCAN single point in VASP, and its Bader charges in critic2, 2 runs (168 atoms): 211 to 265 s each on 16 vCPUs (AMD EPYC).", "r²SCAN single points without a core hole and with each, in VASP, from a semilocal warm-up, 3 runs (168 atoms): 382 to 740 s each on 16 vCPUs (AMD EPYC).", "HSE06 single point without a core hole, in VASP, from a semilocal warm-up, 2 runs (168 atoms): 534 to 684 s each on 16 vCPUs (Intel Xeon).", "HSE06 single point with a core hole, in VASP, from a semilocal warm-up, 5 runs (168 atoms): 758 to 998 s each on 16 vCPUs (AMD EPYC, Intel Xeon).", "PBEsol single points without a core hole and with each, in VASP, from a semilocal warm-up, 3 runs (168 atoms): 148 to 309 s each on 16 vCPUs (Intel Xeon).", "PBEsol single point without a core hole, in VASP, from a semilocal warm-up (168 atoms): 168 s on 16 vCPUs (AMD EPYC)."]}